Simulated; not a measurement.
{"formula": "Ni2PdPt3", "space_group": "P4/mmm", "property": "orbital make-up of the electronic states", "method": {"name": "r²SCAN, with Löwdin's projections of the states", "program": "our DFT code", "known_error": "In our tests on 61 crystals, our DFT code and VASP agreed within 0.05 eV on a centre and 1 point on a share nine times in ten, but another choice of orbitals often changes a share by 10 to 60% of itself, and typically moves a centre by 0.1 eV, or by 0.3 for an early metal's d and 0.7 for a metal's p."}, "notes": ["Our DFT code projects the states on free atoms' orbitals, made orthogonal by Löwdin's method, and our own script averages over energy, so counts and shares are approximate.", "A shell's centre is the mean energy of the middle 80% of its filled states, over all its element's atoms, and its marks are the means around their 10% and 90% points. Its count includes its share of the bonds, so a formally empty shell has one too.", "Energies are from the Fermi level, and states are counted down to −12 eV. A shell may have gaps between its marks, so its centre is a mean and needn't be a level. Weight in a distant band can pull a mark far out, and the centre too.", "Densities of states are of both spins, and are converged to about 5%, except beside narrow peaks and in dips. Those at the Fermi level are averaged over about 0.1 eV, so beside a steep edge they take in its tail.", "The rest of the states lies in shells that aren't named, such as most elements' outer s, or in no orbital, as between the atoms. Most metals' empty p shells aren't projected on, so their neighbours' counts and shares take in part of that weight.", "These states are calculated without spin–orbit coupling, which would split Pt 5d.", "The remaining notes are on the crystal's structure and ground state.", "r²SCAN can give a metal moments that are too large, or that the real one lacks, and can choose the wrong order."], "values": {"filled_shells": {"Ni 3d": {"electrons_per_atom": 8.7, "centre_eV": -2.21, "lower_mark_eV": -4.6, "upper_mark_eV": -0.6}, "Pd 4d": {"electrons_per_atom": 9.3, "centre_eV": -2.73, "lower_mark_eV": -5.3, "upper_mark_eV": -0.7}, "Pt 5d": {"electrons_per_atom": 9.0, "centre_eV": -3.51, "lower_mark_eV": -5.8, "upper_mark_eV": -0.9}}, "states_at_the_fermi_level_per_eV_per_atom": 0.84, "mean_states_per_eV_per_atom_in_ranges_from_the_fermi_level": {"−1.5 to 0 eV": 1.57, "−0.3 to 0 eV": 0.9, "0 to 0.3 eV": 0.9, "0 to 1.5 eV": 0.6}, "shares_at_the_fermi_level_percent": {"Ni 3d": 41, "Pt 5d": 35, "Pd 4d": 13, "the rest": 10}, "states_at_the_fermi_level_per_eV_per_atom_of_its_element": {"Ni 3d": 1.02, "Pd 4d": 0.68, "Pt 5d": 0.59}}, "structure": {"cell": {"a": 2.734, "c": 11.075}, "sites": [["Ni", "2g", 0, 0, 0.3395], ["Pd", "1a", 0, 0, 0], ["Pt", "1d", 0.5, 0.5, 0.5], ["Pt", "2h", 0.5, 0.5, 0.184]], "relaxed_in": "r²SCAN", "starting_structure": "a calculated one from the Alexandria database"}, "ground_state": {"method": "r²SCAN", "program": "our DFT code", "energy_above_hull_meV_per_atom": 4, "magnetic_order": "ferromagnetic"}, "notes_on_the_results": {"notes": ["Within 1.5 eV of the Fermi level the density of states, per eV and atom and averaged over about 0.1 eV, is highest (1.95) at −1.30 eV. Within 1.5 eV of the Fermi level it is lowest (0.24) at the upper end of that range."]}, "run_times": {"this_property": ["Our DFT code, r²SCAN single point with density of states (6 atoms, 676 k-points, 3,456-point k-mesh for the density of states, spin-polarised): 28 s on 16 vCPUs (AMD EPYC)."]}}